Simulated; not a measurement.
{"formula": "Rb2ThUS6", "space_group": "P2_1/c", "property": "orbital make-up of the electronic states", "method": {"name": "r²SCAN+rVV10, with Löwdin's projections of the states", "program": "our DFT code", "known_error": "In our tests on 61 crystals, our DFT code and VASP agreed within 0.05 eV on a centre and 1 point on a share nine times in ten, but another choice of orbitals often changes a share by 10 to 60% of itself, and typically moves a centre by 0.1 eV, or by 0.3 for an early metal's d and 0.7 for a metal's p."}, "notes": ["Our DFT code projects the states on free atoms' orbitals, made orthogonal by Löwdin's method, and our own script averages over energy, so counts and shares are approximate.", "A shell's centre is the mean energy of the middle 80% of its filled states, over all its element's atoms, and its marks are the means around their 10% and 90% points. Its count includes its share of the bonds, so a formally empty shell has one too.", "Energies are from the valence-band top, and states are counted down to −12 eV, or −17 for Rb 4p, Th 6d, U 6d and S 3p. A shell may have gaps between its marks, so its centre is a mean and needn't be a level. Weight in a distant band can pull a mark far out, and the centre too.", "In reality the 5f states of U are much changed by spin–orbit coupling and by correlation, which are left out, so their figures are only a rough guide.", "The shares of the highest filled and the lowest empty state are means over any states that are degenerate with them. Those within 0.3 eV can differ, since a flatter band nearby can outweigh that state.", "In reality the 5f states of Th and U are much changed by spin–orbit coupling and by correlation, which are left out, so their figures are only a rough guide.", "The rest of the states lies in shells that aren't named, such as most elements' outer s, or in no orbital, as between the atoms. Most metals' empty p shells aren't projected on, so their neighbours' counts and shares take in part of that weight.", "The d shells of Th and U are wide enough to take in part of the neighbours' states, so their weight in the filled states can be too high.", "The f shell of Th is empty in the free atom, so its count is mixed in from other states, and its weight in the filled states depends much on the projection.", "These states are calculated without spin–orbit coupling, which would split Rb 4p, Th 5f and Th 6d.", "The remaining notes are on the crystal's structure and ground state.", "With spin–orbit coupling a gap in r²SCAN+rVV10 is usually too narrow, so it needn't be nearer the real one than the gap without."], "caution": "The crystal's structure or ground state is in some doubt; see the notes after the results.", "structure": {"cell": {"a": 7.437, "b": 7.409, "c": 12.866, "beta": 125.27}, "sites": [["Rb", "4e", 0.2519, 0.013, 0.7501], ["Th", "2a", 0, 0, 0], ["U", "2d", 0.5, 0, 0.5], ["S", "4e", 0.22, 0.0018, 0.2598], ["S", "4e", 0.2592, 0.719, 0.0205], ["S", "4e", 0.3016, 0.2623, 0.52]], "relaxed_in": "r²SCAN+rVV10", "starting_structure": "a calculated one from the Alexandria database"}, "values": {"filled_shells": {"Rb 4p": {"electrons_per_atom": 6.0, "centre_eV": -10.0, "lower_mark_eV": -10.1, "upper_mark_eV": -9.9}, "Th 6d": {"electrons_per_atom": 2.3, "centre_eV": null, "lower_mark_eV": null, "upper_mark_eV": -1.5}, "Th 5f": {"electrons_per_atom": 0.7, "centre_eV": -1.44, "lower_mark_eV": -4.7, "upper_mark_eV": -0.5}, "U 6d": {"electrons_per_atom": 2.9, "centre_eV": null, "lower_mark_eV": null, "upper_mark_eV": -2.1}, "U 5f": {"electrons_per_atom": 2.8, "centre_eV": -1.52, "lower_mark_eV": -2.3, "upper_mark_eV": -1.0}, "S 3p": {"electrons_per_atom": 4.5, "centre_eV": -1.83, "lower_mark_eV": -3.2, "upper_mark_eV": -0.6}}, "shares_within_0.3_eV_of_the_valence_band_top_percent": {"S 3p": 94, "U 5f": 2, "Th 5f": 2, "the rest": 1}, "shares_within_0.3_eV_of_the_conduction_band_bottom_percent": {"U 5f": 90, "S 3p": 5, "Th 6d": 3, "Th 5f": 1, "the rest": 1}, "shares_of_the_highest_filled_state_percent": {"S 3p": 99, "the rest": 1}, "shares_of_the_lowest_empty_state_percent": {"U 5f": 99, "the rest": 1}}, "ground_state": {"method": "r²SCAN+rVV10", "program": "our DFT code", "energy_above_hull_meV_per_atom": 70, "magnetic_order": "none"}, "notes_on_the_results": {"notes": ["Part of Th 6d lies far down, among the s bands, which pull its lower mark down to −11.6 eV, and can pull its centre too, which comes out at −3.83 eV, so neither is given as a value.", "Part of U 6d lies far down, among the s bands, which pull its lower mark down to −11.8 eV, and can pull its centre too, which comes out at −4.52 eV, so neither is given as a value.", "The highest energy at which Rb 4p holds most of the states is −9.87 eV, and the next band begins 6.05 eV above that.", "The remaining notes are on the crystal's structure and ground state.", "At its size, the gap in r²SCAN+rVV10 is typically 20 to 40% too narrow, by our tests, and can be under half the real one."]}, "run_times": {"this_property": ["Our DFT code, r²SCAN+rVV10 single point with density of states (20 atoms, 48 k-points, 384-point k-mesh for the density of states): 2.1 min on 16 vCPUs (Intel Xeon)."]}}